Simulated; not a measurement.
{"formula": "SiC", "space_group": "F-43m", "property": "a dopant's or impurity's charge states, levels and formation energy", "of": {"defect": "Er on Si's site"}, "series": ["Guests on Si's site in SiC (F-43m)", "Er on Si's site in different crystals"], "results": {"r²SCAN": {"method": {"name": "r²SCAN supercell at one k-point, searched from several starting structures in PBEsol, corrected for its size, and set against HSE06's band edges, with the energies of the states that are stable or nearly so from a larger supercell of 144 atoms, with the 4f electrons of Er held in the core, as many as Er³⁺ has", "program": "VASP 6.6.1 for the supercells and the alignment of the band edges, and our DFT code for the host's permittivities, gap in HSE06 and competing phases, with our own scripts for the search, the relaxations and the size correction", "known_error": "As it's run here, 23 levels of single acceptors were 0.20 eV from measured ones on average, or 48% of their mean depth, and mostly too deep. It gave no value for 1 more, which may be the harder ones. The tests of the method as it's run here weren't blind: the calculation, and our rules for which values count, were refined after results on those cases had been seen, though nothing was fitted to them. With earlier builds and no larger supercell, a blind test missed our pass mark on 15 acceptors, whose depths were 0.20 eV from measured ones on average (75% of the mean depth), and mostly too large. Any level at which the 4f shell of Er gains or loses an electron is missing, and so is any charge that needs one. Formation energies were checked only for 8 interstitial 3d metals in Si, and were 0.43 eV (16%) from measured ones on average, and mostly too low.", "formation_energies": "They are VASP's, all raised by 0.16 eV, which is our DFT code's difference from it on single points at a charge of −1, each with its own elements. That is because VASP's PAW files here are lighter."}, "values": {"host_band_gap_in_HSE06_eV": 2.23, "stable_charges": [1, 0, -1], "transition_levels": [{"charges": "+1/0", "above_valence_band_eV": 0.5, "below_conduction_band_eV": 1.72}, {"charges": "0/-1", "above_valence_band_eV": 1.09, "below_conduction_band_eV": 1.14}], "formation_energy_with_fermi_level_at_valence_band_top_eV": {"+1": 3.66, "0": 4.16, "-1": 5.25}, "formation_energy_with_fermi_level_in_mid_gap_eV": 4.13, "growth_for_these_energies": {"chemical_potentials_from_elements_at_0_K_eV": {"Er": 0.0, "Si": 0.0}}, "unpaired_electrons_outside_4f_shells": {"+1": 2, "0": 1, "-1": 0}, "capture_of_a_carrier": {"charge_before": 0, "captures": "electron", "zero_phonon_line_eV": 1.14, "relaxation_energy_eV": 0.48, "mean_phonon_energy_meV": 73, "huang_rhys_factor": 6.5, "classical_barrier_to_nonradiative_capture_eV": 0.23, "emission_peak_if_radiative_eV": 0.66, "emission_width_at_300_K_eV": 0.47}}, "bader_charges": {"method": "Bader's partition of r²SCAN's density in our DFT code, on VASP's structures and spins, in units of e. They are usually much smaller than formal charges.", "by_the_cell's_charge": {"+1": {"guest": 1.74, "atom_that_it_replaces": 2.89, "nearest_neighbours": [{"element": "C", "count": 4, "mean_charge": -2.55, "in_the_perfect_crystal": -2.89}]}, "0": {"guest": 1.71, "atom_that_it_replaces": 2.89, "nearest_neighbours": [{"element": "C", "count": 4, "mean_charge": -2.65, "in_the_perfect_crystal": -2.89}]}, "−1": {"guest": 1.69, "atom_that_it_replaces": 2.89, "nearest_neighbours": [{"element": "C", "count": 4, "mean_charge": -2.77, "in_the_perfect_crystal": -2.89}]}}}, "second_code": {"method": "Our DFT code repeated the stable states in r²SCAN as single points on VASP's structures and spins, with its own PAW files and its own energies of the elements. It then searched each for a lower electronic state, with the spin free and the atoms held. The structures, the band edges, any change in a larger supercell and any hydrogen-like estimate are taken from the first calculation, so those aren't checked.", "levels_above_valence_band": {"(+1/0)": {"VASP_eV": 0.5, "dft_eV": 0.5, "difference_as_percent_of_the_gap": -0.2}, "(0/−1)": {"VASP_eV": 1.09, "dft_eV": 1.06, "difference_as_percent_of_the_gap": -1.1}}, "formation_energy_from_the_elements_in_mid_gap": {"VASP_eV": 3.97, "dft_eV": 4.13, "difference_as_percent": 4.0}, "search_by_charge": {"+1": "It found no state more than 0.05 eV lower.", "0": "It found no state more than 0.05 eV lower.", "−1": "It found no state more than 0.05 eV lower."}}, "g0w0": {"method": "Our DFT code ran G₀W₀ from r²SCAN, without spin–orbit coupling, on the host's own cell, with a k-mesh of 6×6×6, and on the defect's closed shells, with the supercell's 72 sites and one k-point. A closed shell's quasiparticle gives the level with the atoms held, and our own code corrects that for the cell's size, taking its charge as a point. VASP's energy of the relaxation that follows is added where an electron leaves, and subtracted where one arrives. A level that takes several electrons at once is the mean of its steps. These levels weren't converged in the cell's size or checked against measurements, and a d or f level can depend strongly on the functional from which G₀W₀ starts.", "host's_gap_eV": 2.59, "levels": {"(0/−1)": {"r²SCAN's_level_as_percent_of_HSE06's_gap": 49, "G₀W₀'s_level_above_its_valence_band_eV": 1.08, "as_percent_of_its_gap": 42, "steps": [{"from_charge": -1, "to_charge": 0, "G₀W₀'s_level_with_the_atoms_held_eV": 0.79, "r²SCAN's_relaxation_energy_eV": 0.33, "change_in_a_larger_supercell_eV": -0.04}]}}}}, "HSE06": {"method": {"name": "HSE06 supercell at one k-point, with the atoms relaxed from where r²SCAN left them after a search in PBEsol, and corrected for its size, with r²SCAN's changes of energy in a larger supercell of 144 atoms, with the 4f electrons of Er held in the core, as many as Er³⁺ has", "program": "Our DFT code, after the semilocal runs in VASP 6.6.1, with our own scripts for the search, the relaxations and the size correction", "known_error": "As it's run here, 22 levels of single acceptors were 0.12 eV from measured ones on average, or 29% of their mean depth. It gave no value for 2 more, which may be the harder ones. The tests of the method as it's run here weren't blind: the calculation, and our rules for which values count, were refined after results on those cases had been seen, though nothing was fitted to them. Any level at which the 4f shell of Er gains or loses an electron is missing, and so is any charge that needs one."}, "values": {"host_band_gap_eV": 2.23, "stable_charges": [1, 0, -1], "transition_levels": [{"charges": "+1/0", "above_valence_band_eV": 0.32, "below_conduction_band_eV": 1.9}, {"charges": "0/-1", "above_valence_band_eV": 0.88, "below_conduction_band_eV": 1.34}], "capture_of_a_carrier": {"charge_before": 0, "captures": "electron", "zero_phonon_line_eV": 1.34, "relaxation_energy_eV": 0.52, "mean_phonon_energy_meV": 72, "huang_rhys_factor": 7.2, "classical_barrier_to_nonradiative_capture_eV": 0.32, "emission_peak_if_radiative_eV": 0.82, "emission_width_at_300_K_eV": 0.49}}}, "DD-RSH-CAM": {"method": {"name": "DD-RSH-CAM supercell at one k-point, with the atoms relaxed from where r²SCAN left them after a search in PBEsol, and corrected for its size, with r²SCAN's changes of energy in a larger supercell of 144 atoms, with the 4f electrons of Er held in the core, as many as Er³⁺ has", "program": "Our DFT code, after the semilocal runs in VASP 6.6.1, with our own scripts for the search, the relaxations and the size correction", "known_error": "As it's run here, 20 levels of single acceptors were 0.53 eV from measured ones on average, or 122% of their mean depth, and mostly too deep. We count that as a miss. It gave no value for 4 more, which may be the harder ones. The tests of the method as it's run here weren't blind: the calculation, and our rules for which values count, were refined after results on those cases had been seen, though nothing was fitted to them. Any level at which the 4f shell of Er gains or loses an electron is missing, and so is any charge that needs one."}, "values": {"host_band_gap_eV": 2.44, "stable_charges": [1, 0, -1], "transition_levels": [{"charges": "+1/0", "above_valence_band_eV": 0.51, "below_conduction_band_eV": 1.93}, {"charges": "0/-1", "above_valence_band_eV": 1.08, "below_conduction_band_eV": 1.37}], "capture_of_a_carrier": {"charge_before": 0, "captures": "electron", "zero_phonon_line_eV": 1.37, "relaxation_energy_eV": 0.52, "mean_phonon_energy_meV": 71, "huang_rhys_factor": 7.3, "classical_barrier_to_nonradiative_capture_eV": 0.34, "emission_peak_if_radiative_eV": 0.84, "emission_width_at_300_K_eV": 0.49}}}}, "agreement": "The functionals r²SCAN, HSE06 and DD-RSH-CAM agree that this defect can turn positive (a donor level) or negative (an acceptor level), and that it is stable at a charge of +1, 0 and −1. A level counts here however deep it is, and needn't dope the crystal. Of the levels that can be compared, (0/−1) differs most: r²SCAN, HSE06 and DD-RSH-CAM put it 49%, 39% and 44% of the way up their gaps, and differ by 10% of the gap. These results aren't independent: the hybrids start from r²SCAN's structures and spins, or from each other's, and try no other charge, and r²SCAN takes HSE06's band edges.", "formation_energy_from_the_elements_in_mid_gap": {"about": "The guest comes from its element at 0 K, and any atom that it replaces returns to its own, so no compound limits their chemical potentials. The Fermi level is in the middle of HSE06's gap, and each method has its own lowest charge there. The elements have r²SCAN's structures and magnetic orders in each method, but for weak moments and moves worth under 0.05 eV, and any change that r²SCAN found in a larger supercell is added in each. Unless it's noted otherwise, the r²SCAN and rev-vdW-DF2 values are VASP's, shifted by our DFT code's difference from it on single points in r²SCAN. The HSE06 value comes from the same code and supercells as its levels, with no dispersion forces. The rev-vdW-DF2 value comes from single points in VASP on r²SCAN's structures and spins, at each charge within 0.5 eV of the lowest in r²SCAN. HSE06's and rev-vdW-DF2's formation energies haven't been checked against measurements. The 4f electrons of Er are held in the core, in the metal too, which may move all these values alike by some tenths of an eV.", "r²SCAN": {"program": "VASP, shifted towards our DFT code", "charge": -1, "energy_eV": 4.13}, "HSE06": {"program": "our DFT code", "charge": -1, "energy_eV": 4.3, "by_charge_with_fermi_level_at_valence_band_top_eV": {"+1": 4.21, "0": 4.54, "−1": 5.42}}, "rev-vdW-DF2": {"program": "VASP, shifted towards our DFT code", "charge": -1, "energy_eV": 4.24}, "agreement": {"on_the_sign": "they agree", "spread_eV": 0.17, "spread_as_percent_of_the_mean_size": 4}}, "explaining_quantities": {"about": "These are for the first supercell, and the charges that came out stable, except those whose energy is only an estimate. Each functional relaxes from the last one's structure, and stops once it's predicted to gain under 8 meV more (16 in r²SCAN, after its first step), so distances may be a few hundredths of an Å off its own minimum, or still the last one's. One k-point can split bonds that should be equal, by as much as 6% for a soft centre in a narrow gap, and so a splitting of that size doesn't show a real distortion. A guest's move off its site may be false too. Orbitals are Kohn–Sham ones at the supercell's one k-point, which misses the band edges, and count from that functional's own valence-band top with no correction for the cell's charge, so they aren't transition levels. The nearest atoms needn't all be bonded.", "host_band_edges_on_r²SCAN's_structure_with_the_mean_potentials_aligned": {"r²SCAN": {"valence_band_top_eV": 0.0, "conduction_band_bottom_eV": 1.72}, "HSE06": {"valence_band_top_eV": -0.49, "conduction_band_bottom_eV": 1.74}}, "host_static_permittivity_in_r²SCAN_principal_values": [9.9, 9.9, 9.9], "r²SCAN": {"moments_and_shares": "within VASP's atomic spheres", "nearest_atoms_of_the_replaced_atom_Å": {"C": [1.89, 1.89, 1.89, 1.89]}, "by_charge": {"+1": {"nearest_atoms_Å": {"C": [2.19, 2.2, 2.22, 2.23]}, "guest_off_its_site_Å": 0.15, "largest_move_of_a_host_atom_Å": 0.42, "the_cell's_moment_μB": 2, "moment_on_the_guest_μB": 0.49, "highest_filled_orbital": {"eV": -0.07, "percent_on_the_guest": 31}, "lowest_empty_orbital": {"eV": 0.33, "percent_on_the_guest": 37}}, "0": {"nearest_atoms_Å": {"C": [2.18, 2.19, 2.19, 2.22]}, "guest_off_its_site_Å": 0.16, "largest_move_of_a_host_atom_Å": 0.49, "the_cell's_moment_μB": 1, "moment_on_the_guest_μB": 0.25, "highest_filled_orbital": {"eV": 0.04, "percent_on_the_guest": 33}, "lowest_empty_orbital": {"eV": 0.82, "percent_on_the_guest": 39}}, "-1": {"no_atom_moved_in_this_functional": true, "nearest_atoms_Å": {"C": [2.18, 2.18, 2.19, 2.19]}, "guest_off_its_site_Å": 0.01, "largest_move_of_a_host_atom_Å": 0.32, "the_cell's_moment_μB": 0, "highest_filled_orbital": {"eV": 0.31, "percent_on_the_guest": 35}, "lowest_empty_orbital": {"eV": 2.52, "percent_on_the_guest": 15}}}}, "HSE06": {"moments_and_shares": "Hirshfeld's and Voronoi's, in our DFT code", "nearest_atoms_of_the_replaced_atom_Å": {"C": [1.89, 1.89, 1.89, 1.89]}, "by_charge": {"+1": {"nearest_atoms_Å": {"C": [2.2, 2.2, 2.23, 2.23]}, "guest_off_its_site_Å": 0.18, "largest_move_of_a_host_atom_Å": 0.45, "the_cell's_moment_μB": 2, "moment_on_the_guest_μB": 0.26, "highest_filled_orbital": {"eV": -0.15, "percent_on_the_guest": 6}, "lowest_empty_orbital": {"eV": 0.95, "percent_on_the_guest": 11}}, "0": {"nearest_atoms_Å": {"C": [2.2, 2.2, 2.2, 2.23]}, "guest_off_its_site_Å": 0.17, "largest_move_of_a_host_atom_Å": 0.51, "the_cell's_moment_μB": 1, "moment_on_the_guest_μB": 0.13, "highest_filled_orbital": {"eV": 0.02, "percent_on_the_guest": 8}, "lowest_empty_orbital": {"eV": 1.42, "percent_on_the_guest": 11}}, "-1": {"nearest_atoms_Å": {"C": [2.2, 2.2, 2.2, 2.2]}, "guest_off_its_site_Å": 0.01, "largest_move_of_a_host_atom_Å": 0.32, "the_cell's_moment_μB": 0, "highest_filled_orbital": {"eV": 0.23, "percent_on_the_guest": 9}, "lowest_empty_orbital": {"eV": 3.04, "percent_on_the_guest": 2}}}}, "DD-RSH-CAM": {"moments_and_shares": "Hirshfeld's and Voronoi's, in our DFT code", "nearest_atoms_of_the_replaced_atom_Å": {"C": [1.89, 1.89, 1.89, 1.89]}, "by_charge": {"+1": {"nearest_atoms_Å": {"C": [2.2, 2.21, 2.24, 2.25]}, "guest_off_its_site_Å": 0.18, "largest_move_of_a_host_atom_Å": 0.47, "the_cell's_moment_μB": 2, "moment_on_the_guest_μB": 0.26, "highest_filled_orbital": {"eV": -0.17, "percent_on_the_guest": 6}, "lowest_empty_orbital": {"eV": 1.34, "percent_on_the_guest": 12}}, "0": {"nearest_atoms_Å": {"C": [2.2, 2.2, 2.2, 2.23]}, "guest_off_its_site_Å": 0.17, "largest_move_of_a_host_atom_Å": 0.51, "the_cell's_moment_μB": 1, "moment_on_the_guest_μB": 0.13, "highest_filled_orbital": {"eV": 0.02, "percent_on_the_guest": 9}, "lowest_empty_orbital": {"eV": 1.78, "percent_on_the_guest": 11}}, "-1": {"nearest_atoms_Å": {"C": [2.2, 2.2, 2.2, 2.2]}, "guest_off_its_site_Å": 0.01, "largest_move_of_a_host_atom_Å": 0.33, "the_cell's_moment_μB": 0, "highest_filled_orbital": {"eV": 0.24, "percent_on_the_guest": 9}, "lowest_empty_orbital": {"eV": 3.28, "percent_on_the_guest": 2}}}}}, "structure": {"host": {"relaxed_in": "r²SCAN", "relaxed_by": "our DFT code", "cell": {"a": 4.357}, "sites": [["Si", "4a", 0, 0, 0], ["C", "4c", 0.25, 0.25, 0.25]], "starting_structure": "a measured one from the Crystallography Open Database"}, "defect_in_r²SCAN": {"supercell_vectors_Å": [[0.0, -4.357, 8.713], [8.713, 0.0, 4.357], [-4.357, 8.713, 0.0]], "the_16_nearest_atoms_from_the_guest_by_charge_Å": {"+1": [["C", 1.2, 1.2, 1.39], ["C", -1.26, -1.25, 1.31], ["C", -1.4, 1.24, -1.19], ["C", 1.25, -1.4, -1.21], ["Si", 2.17, -0.06, -2.13], ["Si", -0.08, 2.18, -2.12], ["Si", 2.15, 2.16, 0.13], ["Si", -0.1, -2.3, -2.11], ["Si", -2.32, -0.07, -2.11], ["Si", 2.16, -2.31, 0.14], ["Si", -2.31, 2.17, 0.13], ["Si", 2.15, -0.06, 2.35], ["Si", -0.06, 2.16, 2.34], ["Si", -2.27, -2.25, 0.15], ["Si", -2.26, -0.08, 2.31], ["Si", -0.09, -2.25, 2.32]], "0": [["C", 1.33, 1.11, 1.32], ["C", -1.14, -1.34, 1.3], ["C", 1.3, -1.35, -1.14], ["C", -1.3, 1.25, -1.3], ["Si", -2.18, 2.14, 0.08], ["Si", 0.08, 2.14, -2.19], ["Si", -2.19, -0.13, -2.18], ["Si", 2.29, 2.09, 0.1], ["Si", 0.11, 2.09, 2.29], ["Si", -2.12, -0.14, 2.28], ["Si", 2.28, -0.15, -2.13], ["Si", 0.1, -2.32, -2.12], ["Si", -2.12, -2.32, 0.11], ["Si", 2.29, -0.1, 2.28], ["Si", 0.06, -2.31, 2.28], ["Si", 2.27, -2.32, 0.06]], "-1": [["C", -1.24, -1.27, 1.27], ["C", 1.26, -1.27, -1.25], ["C", -1.26, 1.26, -1.27], ["C", 1.28, 1.25, 1.27], ["Si", -2.19, -0.03, 2.21], ["Si", -2.2, 2.21, -0.02], ["Si", 0.04, 2.21, 2.21], ["Si", 2.21, -0.04, -2.21], ["Si", 2.22, 2.19, 0.03], ["Si", -0.02, 2.2, -2.22], ["Si", -2.21, 0.01, -2.21], ["Si", -2.21, -2.22, 0.04], ["Si", 0.03, -2.23, -2.2], ["Si", 2.23, 0.01, 2.22], ["Si", -0.01, -2.22, 2.22], ["Si", 2.22, -2.23, -0.02]]}}}, "notes": {"on all the methods": ["Charges from +1 to −1 were calculated, in a supercell of 72 atoms whose images lie 9.7 Å apart. There, at one mean-value k-point, away from Γ, VASP relaxed 31 defect structures with PBEsol, and then, with r²SCAN, the best at each charge that the defect held. A relaxation stops, often at its first step in the second functional, once it is predicted to gain under 4 meV more in the first or 8 meV in the second (16 after its first step), and that gain is counted. One that runs out of steps may have up to 50 meV left. The size correction (after Kumagai and Oba) uses a static permittivity of 9.9. Of the structures in PBEsol, 20 began from random distortions, at charges of +1, 0 and −1. Where PBEsol left other forms near the best there, the lowest few were relaxed in r²SCAN too. That stage found no clearly lower state that is counted.", "The 4f electrons of Er are held in the core, so any band edge, level or trapping that they would bring is left out.", "Only the nearest neighbours are listed, so longer bonds may be left out.", "Every value leaves out spin–orbit coupling, which in r²SCAN hardly changes the host's gap.", "The host was relaxed with its symmetry kept. On a coarser k-mesh that both codes took, VASP's gap with the supercell's PAW files differs from our DFT code's in HSE06 by +0.004 eV (+0.2%), and in DD-RSH-CAM by +0.025 eV (+1.0%).", "DD-RSH-CAM's share of exact exchange comes from the electronic permittivity in r²SCAN, and wasn't made self-consistent. Fitted to the screening in the random-phase approximation on r²SCAN's bands, its inverse range is 1.45 Å⁻¹.", "The search can still miss a lower structure. In 91 settled defects of a random sample, twelve further random starting structures at each charge that they held lowered the least energy at some Fermi level by over 0.1 eV in 11, in r²SCAN's first supercell. The median of those falls was 0.4 eV (17% of the gap), and the largest 1.9 eV. Counting unstable charges too, 27 of 424 states fell by over 0.1 eV. This record's values include no such further random structures.", "To scale any error here, 0.1 eV is 4.5% of this crystal's gap in HSE06. The tests and other runs of ours that the methods' notes cite mostly used earlier builds of the programs."], "on r²SCAN": ["Aligned by the mean electrostatic potential, HSE06's valence-band top lies 0.49 eV below r²SCAN's, and its conduction-band bottom 0.01 eV above r²SCAN's, whose gap is 1.72 eV with the supercell's settings. Unless it is said below, a deep level stays put while those edges move, so its depth changes by that edge's shift.", "With r²SCAN, VASP also relaxed the states that are stable or nearly so in a larger supercell, of 144 atoms whose images lie 12.7 Å apart, and corrected them likewise. That changed their energies by +0.01 eV at +1, +0.04 eV at 0, +0.06 eV at 0 with the hole trapped and +0.01 eV at −1. The results include those changes, while the structures and the relaxation that follows a capture are the first cell's. Any other charge takes the change of the nearest one that was repeated without a trapped carrier. Counting from the valence-band top, the first cell alone gave (+1/0) at 0.47 eV; (0/−1) at 1.12 eV.", "At a charge of −1, it has 4 C at 2.19 Å, where Si had 4 C at 1.89 Å. At a charge of 0, with one unpaired electron and 70% of the atoms' spin on one C and one Er, it has 4 C at 2.18 to 2.22 Å, where Si had 4 C at 1.89 Å. At a charge of +1, with two unpaired electrons and 64% of the atoms' spin on one Er and two C, it has 4 C at 2.19 to 2.23 Å, where Si had 4 C at 1.89 Å.", "At a charge of 0 the defect can capture an electron from the conduction-band bottom, which frees 1.14 eV. The atoms then move, by 1.9 amu^½ Å in mass-weighted distance, and give 0.48 eV to phonons, so the emission peaks at 0.66 eV. Of that relaxation, 0.10 eV is the correction for the cell's size, mostly for the ions' polarisation beyond it. The motion and its forces are only those within the cell. By the forces that set off that motion, the phonons' mean energy is 73 meV, and so the Huang–Rhys factor is 6.5. That makes the band 0.44 eV wide at half its height in the cold, and 0.47 eV at 300 K. The two states' parabolas cross 0.23 eV up, which is the classical barrier to capture without light. Any error in HSE06's gap passes into these energies. Stiff modes rule the phonons' mean energy, so the Huang–Rhys factor is a lower bound. This isn't the light of a transition within Er's own d or f shells, which wasn't calculated. In our tests of an earlier version of this method in GaN, emission peaks were 0.15 to 0.9 eV too low, or 4 to 26% of its gap.", "The supercell's shape and volume were held, and the strain around this Er reaches its images, so the formation energies may be too high or too low.", "The formation energies count from the elements at 0 K, and not from a real growth, since a compound that limits that is held out so that predictions can be checked on it. So they don't tell how readily the defect forms, and may be below zero."], "on HSE06": ["Our DFT code then relaxed the perfect cell and four of the defect's structures in HSE06, on the same lattice. The perfect cell's atoms hardly moved. The valence-band top is the perfect cell's highest level, moved by HSE06's step from its k-point to the true top, and the gap of 2.2 eV is HSE06's by our DFT code.", "At each structure's end our DFT code searched for a lower electronic state, with the net spin free. The atoms were held in that search, so it can miss a state that is lower only once they have moved. For the states that count it found none more than 0.03 eV lower.", "With r²SCAN, VASP also relaxed the states that are stable or nearly so in a larger supercell, of 144 atoms whose images lie 12.7 Å apart, and corrected them likewise. That changed their energies by +0.01 eV at +1, +0.04 eV at 0 and +0.01 eV at −1. HSE06 wasn't run in that cell, and its energies at those charges are given the same changes. Any other charge takes the change of the nearest one that was repeated without a trapped carrier. Where its own hole is spread and not trapped, that state takes the change of the one without it.", "As the Fermi level rises through the gap, the defect's charge goes from +1 to 0, then −1. (+1/0) lies 0.32 eV above the valence-band top and 1.90 eV below the conduction-band bottom. (0/−1) lies 0.88 eV above the valence-band top and 1.34 eV below the conduction-band bottom.", "Counting from the valence-band top, the study from r²SCAN's energies, in the same gap, has (+1/0) at 0.50 eV; (0/−1) at 1.09 eV.", "At a charge of −1, it has 4 C at 2.20 Å, where Si had 4 C at 1.89 Å. At a charge of 0, with one unpaired electron and 46% of the atoms' spin on one C, it has 4 C at 2.20 to 2.23 Å, where Si had 4 C at 1.89 Å. At a charge of +1, with two unpaired electrons and 59% of the atoms' spin on two C and one Er, it has 4 C at 2.20 to 2.23 Å, where Si had 4 C at 1.89 Å.", "The defect's own relaxation in HSE06 gained 0.07 eV at +1, 0.01 eV at 0 and 0.01 eV at −1.", "At a charge of 0 the defect can capture an electron from the conduction-band bottom, which frees 1.34 eV. The atoms then move, by 2.1 amu^½ Å in mass-weighted distance, and give 0.52 eV to phonons, so the emission peaks at 0.82 eV. Of that relaxation, 0.11 eV is the correction for the cell's size, mostly for the ions' polarisation beyond it. The motion and its forces are only those within the cell. By the forces that set off that motion, the phonons' mean energy is 72 meV, and so the Huang–Rhys factor is 7.2. That makes the band 0.46 eV wide at half its height in the cold, and 0.49 eV at 300 K. The two states' parabolas cross 0.32 eV up, which is the classical barrier to capture without light. Any error in HSE06's gap passes into these energies. Stiff modes rule the phonons' mean energy, so the Huang–Rhys factor is a lower bound. This isn't the light of a transition within Er's own d or f shells, which wasn't calculated. This hybrid's light, as it's calculated here, wasn't checked against measurement.", "The search can miss holes that are trapped on separate anions, and the hybrid was given a further start for them only where its notes say so, on one choice of atoms. So a state with several holes may lie lower than any here, by some tenths of an eV or more, which would move or add levels on the valence band's side."], "on DD-RSH-CAM": ["Our DFT code then relaxed the perfect cell and four of the defect's structures in DD-RSH-CAM, on the same lattice. The perfect cell's atoms hardly moved. The valence-band top is the perfect cell's highest level, moved by DD-RSH-CAM's step from its k-point to the true top, and the gap of 2.4 eV is DD-RSH-CAM's by our DFT code. DD-RSH-CAM's share of exact exchange falls from 100% at short range to 15% at long range, which is the inverse of the crystal's electronic permittivity, and is half way between at 0.3 Å.", "At each structure's end our DFT code searched for a lower electronic state, with the net spin free. The atoms were held in that search, so it can miss a state that is lower only once they have moved. For the states that count it found none more than 0.03 eV lower.", "With r²SCAN, VASP also relaxed the states that are stable or nearly so in a larger supercell, of 144 atoms whose images lie 12.7 Å apart, and corrected them likewise. That changed their energies by +0.01 eV at +1, +0.04 eV at 0 and +0.01 eV at −1. DD-RSH-CAM wasn't run in that cell, and its energies at those charges are given the same changes. Any other charge takes the change of the nearest one that was repeated without a trapped carrier. Where its own hole is spread and not trapped, that state takes the change of the one without it.", "As the Fermi level rises through the gap, the defect's charge goes from +1 to 0, then −1. (+1/0) lies 0.51 eV above the valence-band top and 1.93 eV below the conduction-band bottom. (0/−1) lies 1.08 eV above the valence-band top and 1.37 eV below the conduction-band bottom.", "Counting from the valence-band top, the study from r²SCAN's energies, in HSE06's gap of 2.2 eV, has (+1/0) at 0.50 eV; (0/−1) at 1.09 eV. That puts (+1/0) 1.72 eV and (0/−1) 1.14 eV below HSE06's conduction-band bottom.", "At a charge of −1, it has 4 C at 2.20 Å, where Si had 4 C at 1.89 Å. At a charge of 0, with one unpaired electron and 47% of the atoms' spin on one C, it has 4 C at 2.20 to 2.23 Å, where Si had 4 C at 1.89 Å. At a charge of +1, with two unpaired electrons and 60% of the atoms' spin on two C and one Er, it has 4 C at 2.20 to 2.25 Å, where Si had 4 C at 1.89 Å.", "The defect's own relaxation in DD-RSH-CAM gained 0.08 eV at +1, 0.02 eV at 0 and 0.01 eV at −1.", "At a charge of 0 the defect can capture an electron from the conduction-band bottom, which frees 1.37 eV. The atoms then move, by 2.1 amu^½ Å in mass-weighted distance, and give 0.52 eV to phonons, so the emission peaks at 0.84 eV. Of that relaxation, 0.11 eV is the correction for the cell's size, mostly for the ions' polarisation beyond it. The motion and its forces are only those within the cell. By the forces that set off that motion, the phonons' mean energy is 71 meV, and so the Huang–Rhys factor is 7.3. That makes the band 0.46 eV wide at half its height in the cold, and 0.49 eV at 300 K. The two states' parabolas cross 0.34 eV up, which is the classical barrier to capture without light. Any error in DD-RSH-CAM's gap passes into these energies. Stiff modes rule the phonons' mean energy, so the Huang–Rhys factor is a lower bound. This isn't the light of a transition within Er's own d or f shells, which wasn't calculated. This hybrid's light, as it's calculated here, wasn't checked against measurement.", "The search can miss holes that are trapped on separate anions, and the hybrid was given a further start for them only where its notes say so, on one choice of atoms. So a state with several holes may lie lower than any here, by some tenths of an eV or more, which would move or add levels on the valence band's side."]}, "run_times": ["HSE06 single point, with a search for lower states, in our DFT code, 2 runs (72 atoms): 9 to 15 s each on one H200.", "HSE06 relaxation, with a search for lower states, in our DFT code, 5 runs (72 atoms): 9 to 26 s each on one H200.", "HSE06 band edges of the host in our DFT code (2 atoms): 7 s on 16 vCPUs (Intel Xeon).", "DD-RSH-CAM single point, with a search for lower states, in our DFT code, 2 runs (72 atoms): 13 to 21 s each on one H200.", "DD-RSH-CAM relaxation, with a search for lower states, in our DFT code, 5 runs (72 atoms): 10 to 31 s each on one H200.", "DD-RSH-CAM band edges of the host in our DFT code (2 atoms): 14 s on 16 vCPUs (Intel Xeon).", "HSE06 single point of a reference in our DFT code, 2 runs (2 atoms): 9 to 21 s each on 8 vCPUs (AMD EPYC).", "r²SCAN single point, with a search for lower states, in our DFT code, 4 runs (72 atoms): 25 to 101 s each on 8 vCPUs (AMD EPYC, Intel Xeon).", "r²SCAN single point of a reference in our DFT code, 2 runs (2 atoms): 3 to 5 s each on 8 vCPUs (AMD EPYC).", "G₀W₀ of the host in our DFT code (2 atoms): 9 s on 16 vCPUs (Intel Xeon).", "G₀W₀ of a doped supercell in our DFT code (72 atoms): 28 s on 16 vCPUs (Intel Xeon)."]}